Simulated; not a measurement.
{"formula": "CsRbPbS2", "space_group": "C2/m", "property": "spin–orbit splittings at the band edges", "method": {"name": "r²SCAN with spin–orbit coupling", "program": "dft", "known_error": "In our tests on 11 semiconductors with no atom heavier than tellurium, r²SCAN's split-off energies were typically 5% under the measured ones (in Carrier and Wei, arXiv:cond-mat/0403409), while its gaps are usually too narrow, and its spin splittings have had only one test against measurement (Sakano et al., arXiv:1205.3005)."}, "notes": ["The bands, and so the gap, were made self-consistent with spin–orbit coupling, with no atom moved.", "The crystal has an inversion, which with time reversal keeps every level twofold, so no band's spins are split.", "Coordinates of k are in the reciprocal axes of the conventional cell."], "caution": "The crystal's structure or ground state is in some doubt; see the notes after the results.", "values": {"r²SCAN_gap_without_the_coupling_eV": 1.25, "r²SCAN_gap_with_the_coupling_eV": 1.21, "valence_top_at": "near k = (1, 0.21, 0)", "conduction_bottom_at": "zone-boundary point k = (1, 0, −0.5)", "valence_spin_splitting_meV": 0, "valence_spin_splitting_coefficient_α_eV_Å": 0, "conduction_spin_splitting_meV": 0, "conduction_spin_splitting_coefficient_α_eV_Å": 0}, "structure": {"cell": {"a": 16.801, "b": 4.423, "c": 11.296, "beta": 102.09}, "sites": [["Cs", "4i", 0.1298, 0, 0.1194], ["Rb", "4i", 0.1627, 0, 0.5684], ["Pb", "4i", 0.4901, 0, 0.3305], ["S", "4i", 0.0594, 0, 0.8097], ["S", "4i", 0.3555, 0, 0.652]], "relaxed_in": "r²SCAN+rVV10", "starting_structure": "a calculated one from the Alexandria database"}, "ground_state": {"method": "r²SCAN+rVV10", "program": "dft", "energy_above_hull_meV_per_atom": 79, "magnetic_order": "none"}, "notes_on_the_results": {"notes": ["Without the coupling, neither edge is a threefold level that lies clear of the other bands, so no split-off energy is given.", "The remaining notes are on the crystal's structure and ground state.", "Spin–orbit coupling narrows the gap in r²SCAN+rVV10 little, if at all. In our tests on such compounds of Pb, Bi or Po, that gap was typically 20 to 30% narrower than HSE06's, which may itself be too wide."]}, "run_times": {"this_property": ["r²SCAN single point, 2 runs (10 atoms): 13 s (25 k-points) and 30 s (108 k-points) on 4 vCPUs (Intel Xeon).", "r²SCAN single point with band energies (10 atoms, 25 k-points, bands at 65 k-points): 10 s on 16 vCPUs (Intel Xeon).", "r²SCAN single point with band energies (10 atoms, 25 k-points, bands at 25 k-points): 22 s on 4 vCPUs (Intel Xeon).", "r²SCAN+SOC single point with band energies (10 atoms, 25 k-points, with a search for the band edges over many further k-points): 20 s on 16 vCPUs (Intel Xeon).", "Together these used 12 vCPU-minutes."]}}